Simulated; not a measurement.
{"material": "amorphous SiO₂/largely crystalline HfO₂ with an oxide layer of Po, at 10.9×10¹⁴ cations/cm²", "family": "thinner and thicker dipole layers between amorphous silica and largely crystalline hafnia", "design": {"dopant": "Po", "codopant": null, "share": 50, "cations": 12}, "added_cations_1e14_per_cm2": {"Po": 10.88}, "method": "Learned potentials made this structure. NEP89 quenched the two films, and PET-MAD relaxed them, and then, with every mass set to 25 u, melted the middle of the stack at 5000 K, held it at 3200 K for 4.5 ps, cooled it to 1400 K in 9 ps and then to 100 K, and relaxed it. r²SCAN at 500 eV (PAW, Γ point, dipole correction) then relaxed it for up to 12 steps, towards 0.12 eV/Å. Atoms tagged 0 stayed where the potentials put them, and those tagged 2 moved as one body. The undoped stacks' and crystalline oxides' values were calculated beforehand in the DFT code, with the same PAW files. A threshold shift is the vacuum step of a blank, which is the same stack with a layer of HfO₂, less this stack's. The blank's layer has as many cations as this one. What HSE06 adds to the blank is taken from a blank with eight. No cell was tested for whether bonds still join the silica to the hafnia.", "check_against_measurements": "At this dose the method failed its check. With La, Al and Y, mean shifts from the blank were 0.37 V off, where predicting no shift gives 0.29, though the three came out in the measured order. From the stack with no layer, which wasn't the check's zero, they were 0.20 V off. The measured values were interpolated or scaled from other doses, and the other elements and quantities are unchecked at this one. No measured shift was compared for Po.", "limits": "There is no silicon channel, gate metal or fixed charge, and the layer was put at the interface by hand. The potentials have no explicit long-range electrostatics. PET-MAD's energies favour large dipoles more than r²SCAN's do, so it probably exaggerates differences between layers. The slab's free faces can set its gap. The melt's height is fixed by an assumed volume for each oxide, which the added thickness mostly repeats.", "note": "This is one small glass. Its step scatters from glass to glass by 0.6 to 1.2 V, depending on the layer, so only the mean of many is a prediction. A state's shares are as the DFT code divides it among the atoms, and another division would give other shares.", "zero_of_the_shifts": "The blank only adds HfO₂ to HfO₂, which should shift nothing, yet its vacuum step lies 0.41 ± 0.05 V from that of the stack with no layer, for an unknown cause. So the zero of these shifts is unsure by about that much, and those from the blank were mostly more negative than the measured ones.", "threshold_shift_of_all_cells_V": {"mean": -0.994, "standard_error": 0.062, "cells": 125, "mean_from_the_stack_with_no_layer": -0.578}, "r2SCAN": {"vacuum_step_hafnia_less_silica_eV": -0.735, "slab_gap_eV": 2.584, "highest_filled_state_shares": {"O": 0.96, "Si": 0.0, "Hf": 0.04, "Po": 0.0}, "lowest_empty_state_shares": {"O": 0.49, "Si": 0.01, "Hf": 0.02, "Po": 0.48}, "threshold_shift_V": -0.377, "largest_force_left_eV_per_angstrom": 0.482, "dopants": {"Po": {"effective_coordination_number": 3.8, "oxygen_bond_angstrom": 2.1, "share_of_its_oxygens_on_Si": 0.33, "share_of_its_oxygens_on_Hf": 0.44}}, "Si_O_Si_bridges": 41, "oxygens_on_one_Si": 14, "O_O_bonds": 0}, "structure_from_the_learned_potentials": {"cell_angstrom": [10.5, 10.5, 31.0], "elements": "O O O Si O Si Si Si O O O O O O Si O Si Si O O O O O O Si O Si O O Si Si Si O Si O O O Si Si O O O O O O O O Si O O O Si O Si O O O O O O Si O Si O Si O Si O Si O Si O O O O O O O Hf O O O O O O Hf Hf Hf O Hf O Hf O O Hf O O O O O O O O O O Hf O O Hf O O O O Hf O Hf Hf O O O O Hf O Hf O O Hf O O O Hf Hf O O Hf Hf Hf Hf O Hf Hf O O Hf O O O O Po O O O O O O O Po O O O O Po Po Po O O Po Po O O O Po Po O O O Po O Po Po", "tags": "101000111111111001111000110001010101111100111011101011100000001001110000112112112122122211111222121211211222112211112222212112211111212222212221111111111111111111111111111111111111", "positions_angstrom": [[6.196, 2.409, 16.25], [4.009, 0.845, 5.651], [1.967, 1.938, 16.135], [4.506, 9.771, 5.766], [3.148, 3.468, 6.119], [2.521, 4.906, 6.715], [3.311, 4.85, 9.65], [9.08, 2.982, 9.141], [1.93, 8.11, 13.949], [9.787, 5.705, 10.509], [7.902, 7.641, 15.447], [10.235, 8.993, 12.515], [1.822, 5.164, 10.152], [5.674, 7.785, 11.371], [6.11, 9.361, 11.327], [4.399, 2.02, 8.011], [7.486, 9.611, 5.958], [4.29, 1.959, 9.686], [4.858, 6.99, 14.976], [3.305, 0.822, 10.372], [7.645, 9.584, 11.826], [7.993, 0.663, 5.816], [10.472, 0.589, 6.201], [8.596, 8.468, 5.544], [0.922, 0.664, 16.237], [8.447, 7.14, 12.158], [9.773, 7.464, 6.099], [3.448, 8.718, 5.055], [9.188, 4.302, 8.229], [2.47, 0.46, 11.718], [3.411, 1.947, 6.714], [8.346, 5.78, 11.257], [0.634, 7.739, 5.21], [1.165, 0.136, 19.303], [2.069, 1.305, 7.372], [2.214, 9.33, 11.668], [8.598, 9.51, 17.202], [8.909, 8.617, 11.656], [0.788, 6.296, 10.542], [7.775, 3.289, 10.026], [2.666, 6.396, 6.007], [0.243, 10.16, 8.597], [9.202, 8.636, 10.058], [3.54, 3.339, 10.057], [1.176, 6.8, 12.03], [9.349, 5.873, 6.026], [5.892, 9.77, 9.758], [1.236, 8.35, 12.515], [1.043, 7.656, 9.678], [8.902, 1.745, 8.095], [5.674, 1.883, 10.481], [9.834, 4.478, 6.74], [2.544, 6.726, 16.191], [10.368, 2.276, 11.636], [10.38, 2.811, 10.092], [1.863, 9.152, 6.895], [10.144, 7.732, 7.676], [6.03, 9.548, 5.185], [9.42, 3.087, 5.935], [0.948, 4.583, 6.889], [9.185, 1.55, 6.494], [3.348, 5.159, 8.072], [5.724, 6.7, 10.151], [7.209, 9.273, 7.521], [2.166, 7.961, 5.781], [8.912, 1.542, 11.804], [10.414, 8.605, 8.993], [3.598, 4.202, 16.011], [1.078, 0.036, 7.257], [4.611, 9.432, 7.364], [5.838, 8.989, 8.319], [5.655, 7.423, 8.707], [0.388, 0.874, 22.304], [10.285, 10.056, 19.96], [1.628, 4.366, 25.892], [0.016, 3.461, 12.74], [8.218, 2.575, 14.282], [4.067, 0.857, 25.942], [8.621, 0.248, 18.783], [5.3, 8.202, 22.333], [1.663, 2.619, 23.936], [0.959, 6.112, 19.903], [1.627, 0.866, 25.889], [6.88, 7.86, 25.893], [0.747, 7.935, 17.919], [5.504, 4.36, 24.419], [0.256, 4.362, 24.417], [8.173, 6.109, 25.517], [5.755, 4.561, 22.294], [1.613, 5.907, 21.764], [8.31, 4.239, 21.663], [2.29, 7.469, 19.155], [0.331, 3.586, 17.754], [4.069, 4.359, 25.943], [5.504, 0.858, 24.42], [9.317, 0.862, 25.945], [8.608, 2.119, 19.817], [1.665, 9.61, 23.935], [3.135, 0.684, 22.093], [9.32, 4.361, 25.943], [0.334, 7.876, 22.298], [7.864, 9.376, 20.005], [9.636, 2.613, 24.127], [5.994, 8.345, 17.623], [6.543, 0.695, 18.51], [8.171, 9.608, 25.518], [9.641, 9.614, 24.129], [4.388, 2.608, 24.129], [9.597, 9.372, 21.76], [8.282, 0.478, 21.987], [6.914, 6.111, 23.934], [9.639, 6.111, 24.124], [6.126, 2.941, 20.308], [6.699, 2.786, 18.276], [2.841, 7.546, 21.167], [4.824, 10.109, 18.269], [8.17, 2.61, 25.52], [4.389, 9.608, 24.127], [6.916, 9.605, 23.936], [6.879, 4.363, 25.89], [1.629, 7.859, 25.886], [6.665, 9.596, 21.657], [1.665, 6.107, 23.931], [7.318, 5.923, 21.898], [0.521, 4.341, 22.32], [4.39, 6.108, 24.127], [0.253, 0.864, 24.419], [6.299, 6.113, 20.24], [1.488, 1.676, 19.716], [6.399, 5.851, 16.731], [3.612, 9.307, 21.696], [7.342, 2.378, 21.799], [9.321, 7.859, 25.939], [5.844, 0.878, 22.308], [0.256, 7.86, 24.414], [5.508, 7.858, 24.42], [2.92, 6.108, 25.515], [2.919, 2.61, 25.518], [4.069, 7.858, 25.943], [4.898, 4.703, 20.288], [2.921, 9.607, 25.517], [6.913, 2.609, 23.937], [6.876, 0.859, 25.89], [4.552, 6.89, 17.038], [7.144, 5.953, 10.19], [8.764, 5.072, 15.26], [4.968, 9.684, 20.258], [0.843, 5.419, 14.7], [0.827, 7.869, 15.897], [10.113, 0.938, 15.344], [3.772, 6.091, 18.775], [8.464, 1.817, 17.276], [5.329, 10.146, 12.492], [8.032, 4.361, 18.413], [3.6, 8.529, 17.78], [4.816, 3.678, 18.421], [4.108, 9.502, 14.098], [1.715, 9.796, 15.812], [2.304, 9.596, 19.771], [4.451, 5.744, 10.369], [3.109, 0.691, 13.235], [7.789, 1.061, 15.546], [1.871, 2.213, 21.796], [2.816, 5.522, 14.253], [1.047, 1.195, 11.743], [0.512, 0.387, 17.814], [4.397, 2.682, 14.718], [7.873, 7.582, 17.456], [2.834, 3.55, 13.603], [3.125, 4.667, 21.217], [4.96, 10.434, 15.611], [7.159, 2.666, 11.858], [2.749, 3.023, 17.817], [3.67, 1.187, 18.066], [5.56, 4.111, 13.916], [8.095, 7.986, 22.065], [6.869, 5.894, 14.688], [7.943, 4.621, 12.311], [9.736, 3.946, 19.389], [10.095, 3.618, 14.806]]}, "structure_after_r2SCAN": {"cell_angstrom": [10.5, 10.5, 31.0], "elements": "O O O Si O Si Si Si O O O O O O Si O Si Si O O O O O O Si O Si O O Si Si Si O Si O O O Si Si O O O O O O O O Si O O O Si O Si O O O O O O Si O Si O Si O Si O Si O Si O O O O O O O Hf O O O O O O Hf Hf Hf O Hf O Hf O O Hf O O O O O O O O O O Hf O O Hf O O O O Hf O Hf Hf O O O O Hf O Hf O O Hf O O O Hf Hf O O Hf Hf Hf Hf O Hf Hf O O Hf O O O O Po O O O O O O O Po O O O O Po Po Po O O Po Po O O O Po Po O O O Po O Po Po", "tags": "101000111111111001111000110001010101111100111011101011100000001001110000112112112122122211111222121211211222112211112222212112211111212222212221111111111111111111111111111111111111", "positions_angstrom": [[5.785, 2.818, 16.107], [4.009, 0.845, 5.651], [1.481, 2.34, 15.928], [4.506, 9.771, 5.766], [3.148, 3.468, 6.119], [2.521, 4.906, 6.715], [3.383, 4.841, 9.646], [8.994, 2.994, 9.125], [1.696, 8.346, 14.023], [9.911, 5.761, 10.575], [7.781, 7.881, 15.624], [10.148, 9.156, 12.431], [2.001, 5.369, 10.264], [5.684, 7.667, 11.358], [5.981, 9.274, 11.376], [4.399, 2.02, 8.011], [7.486, 9.611, 5.958], [4.203, 1.943, 9.659], [4.468, 7.832, 14.919], [3.154, 0.811, 10.217], [7.52, 9.595, 11.83], [7.993, 0.663, 5.816], [10.472, 0.589, 6.201], [8.596, 8.468, 5.544], [0.506, 1.025, 16.102], [8.481, 7.205, 12.165], [9.773, 7.464, 6.099], [3.448, 8.718, 5.055], [9.188, 4.302, 8.229], [2.436, 0.675, 11.669], [3.411, 1.947, 6.714], [8.433, 5.851, 11.246], [0.634, 7.739, 5.21], [0.769, 0.625, 19.18], [2.069, 1.305, 7.372], [2.218, 9.532, 11.811], [8.181, 9.984, 17.145], [8.823, 8.7, 11.61], [0.876, 6.418, 10.595], [7.6, 3.254, 9.873], [2.666, 6.396, 6.007], [0.243, 10.16, 8.597], [9.117, 8.67, 10.013], [3.4, 3.304, 10.018], [1.217, 6.989, 12.085], [9.349, 5.873, 6.026], [5.801, 9.722, 9.798], [1.157, 8.57, 12.531], [1.03, 7.782, 9.73], [8.902, 1.745, 8.095], [5.525, 1.849, 10.548], [9.834, 4.478, 6.74], [2.078, 7.019, 16.264], [10.216, 2.292, 11.68], [10.226, 2.897, 10.165], [1.863, 9.152, 6.895], [10.144, 7.732, 7.676], [6.03, 9.548, 5.185], [9.42, 3.087, 5.935], [0.948, 4.583, 6.889], [9.185, 1.55, 6.494], [3.348, 5.159, 8.072], [5.833, 6.644, 10.099], [7.209, 9.273, 7.521], [2.166, 7.961, 5.781], [8.749, 1.566, 11.801], [10.365, 8.632, 8.986], [3.16, 4.506, 15.824], [1.078, 0.036, 7.257], [4.611, 9.432, 7.364], [5.838, 8.989, 8.319], [5.655, 7.423, 8.707], [-0.013, 1.366, 22.144], [9.881, 10.586, 19.857], [1.232, 4.871, 25.721], [-0.154, 3.419, 12.841], [7.782, 2.757, 14.152], [3.67, 1.362, 25.771], [8.218, 0.789, 18.726], [4.902, 8.716, 22.146], [1.267, 3.124, 23.764], [0.556, 6.581, 19.752], [1.23, 1.371, 25.717], [6.483, 8.366, 25.722], [0.254, 8.423, 17.834], [5.108, 4.865, 24.248], [-0.14, 4.868, 24.246], [7.776, 6.614, 25.346], [5.338, 5.09, 22.111], [1.231, 6.39, 21.618], [7.918, 4.754, 21.51], [1.884, 7.934, 19.009], [-0.005, 4.034, 17.657], [3.673, 4.864, 25.772], [5.108, 1.363, 24.249], [8.921, 1.367, 25.773], [8.271, 2.656, 19.696], [1.269, 10.116, 23.763], [2.751, 1.192, 21.889], [8.924, 4.866, 25.771], [-0.029, 8.362, 22.119], [7.397, 9.761, 19.706], [9.24, 3.119, 23.956], [5.619, 8.684, 17.593], [6.154, 1.248, 18.373], [7.774, 10.114, 25.347], [9.244, 10.119, 23.958], [3.991, 3.114, 23.958], [9.253, 9.88, 21.678], [7.873, 0.955, 21.676], [6.518, 6.617, 23.762], [9.242, 6.616, 23.952], [5.775, 3.469, 20.13], [6.29, 3.334, 18.099], [2.484, 7.996, 20.986], [4.489, 10.569, 17.999], [7.773, 3.116, 25.348], [3.993, 10.113, 23.955], [6.519, 10.11, 23.764], [6.483, 4.868, 25.718], [1.232, 8.365, 25.715], [6.262, 10.074, 21.428], [1.269, 6.613, 23.759], [6.92, 6.425, 21.733], [0.143, 4.817, 22.127], [3.993, 6.614, 23.955], [-0.143, 1.37, 24.248], [5.943, 6.582, 20.043], [1.151, 2.163, 19.551], [5.857, 6.156, 16.546], [3.215, 9.811, 21.482], [6.942, 2.867, 21.639], [8.924, 8.364, 25.768], [5.467, 1.38, 22.115], [-0.14, 8.365, 24.243], [5.111, 8.363, 24.248], [2.524, 6.613, 25.344], [2.523, 3.116, 25.347], [3.673, 8.363, 25.772], [4.493, 5.199, 20.132], [2.524, 10.112, 25.346], [6.516, 3.114, 23.765], [6.48, 1.365, 25.718], [4.159, 7.308, 16.939], [7.327, 6.055, 10.087], [8.297, 5.229, 15.187], [4.564, 10.181, 20.049], [0.416, 5.576, 14.596], [0.437, 8.228, 15.853], [9.681, 1.276, 15.226], [3.392, 6.557, 18.683], [8.094, 2.291, 17.132], [5.183, 9.889, 12.633], [7.686, 4.885, 18.226], [3.199, 8.992, 17.612], [4.377, 4.128, 18.28], [3.869, 9.739, 14.251], [1.275, 10.15, 15.69], [1.868, 10.046, 19.644], [4.697, 5.527, 10.288], [3.249, 1.171, 12.974], [7.277, 1.378, 15.55], [1.482, 2.711, 21.66], [2.324, 5.808, 14.206], [0.94, 1.261, 11.717], [0.121, 0.833, 17.689], [4.097, 3.138, 14.441], [7.538, 8.129, 17.617], [2.609, 3.994, 13.282], [2.706, 5.095, 21.054], [4.866, 10.709, 15.727], [7.057, 2.762, 11.763], [2.317, 3.391, 17.621], [3.228, 1.568, 17.807], [5.273, 4.642, 13.859], [7.716, 8.503, 21.869], [6.677, 6.264, 14.695], [7.959, 4.664, 12.212], [9.351, 4.456, 19.26], [9.667, 3.715, 14.771]]}, "run_times": ["melt and quench of 2 cells with the learned potential PET-MAD, 64 runs (180 atoms): 2,282 to 5,614 s each on 4 vCPUs (AMD EPYC, Intel Xeon).", "r²SCAN relaxation, 125 runs (180 atoms): 620 to 2,383 s each on 16 vCPUs (AMD EPYC, Intel Xeon).", "HSE06 single point, 4 runs (180 atoms): 995 to 1,113 s each on 16 vCPUs (AMD EPYC)."]}